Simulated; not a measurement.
{"material": "amorphous Ti₅₆Nb₄₄ oxide", "nominal_atomic_percent": {"Nb": 13.66, "O": 68.94, "Ti": 17.39}, "how_its_cells_were_made": "The learned potential PET-MAD-S 1.6 cooled 6 melts of about 102 atoms (starting temperature 3300 to 3800 K) at 73 to 84 K/ps, with its pressure corrected to DFT's, to 45% of their starting temperature, and then to 300 K in a few ps. VASP, in r²SCAN+rVV10 without spin, then relaxed each glass's atoms and volume at 0 K. Springs kept the hot anions from pairing. So fast a quench leaves more disorder than a real glass has, and the composition may really crystallise or unmix.", "cell": "Number 3 of 6. One cell's values scatter about the glass's.", "atoms_in_the_cell": {"Nb": 14, "O": 71, "Ti": 18}, "structure": {"method": "A learned potential's quench, last relaxed in r²SCAN+rVV10 by our DFT code.", "cubic_cell_side_angstrom": 11.09, "positions_angstrom": {"Nb": [[6.06, 7.08, 1.58], [9.66, 7.34, 5.62], [0.37, 0.49, 2.66], [8.33, 2.16, 1.34], [1.21, 2.62, 6.83], [0.67, 3.7, 2.29], [3.98, 4.52, 2.7], [0.74, 9.17, 7.68], [8.54, 2.35, 6.81], [5.34, 2.56, 10.57], [2.86, 7.04, 0.09], [8.58, 5.81, 8.19], [5.06, 6.25, 9.02], [1.65, 1.82, 10.36]], "O": [[0.96, 7.18, 0.03], [3.95, 3.12, 7.12], [8.87, 8.98, 5.03], [10.3, 7.99, 2.9], [2.3, 0.74, 0.92], [7.85, 7.08, 6.33], [10.99, 9.49, 9.58], [5.13, 5.24, 7.33], [6.96, 6.81, 8.88], [1.48, 2.76, 8.65], [4.65, 10.93, 6.59], [7.02, 9.66, 6.97], [6.65, 10.35, 4.55], [8.65, 10.04, 2.49], [2.97, 6.56, 6.23], [4.09, 1.07, 4.37], [1.82, 4.14, 6.0], [9.6, 6.07, 4.29], [0.78, 7.47, 8.55], [9.99, 5.87, 7.01], [2.68, 0.28, 9.62], [4.33, 4.6, 4.56], [8.37, 4.09, 2.29], [10.41, 1.86, 1.82], [0.15, 8.31, 6.1], [3.18, 6.11, 9.6], [1.62, 2.01, 3.02], [8.27, 3.64, 5.34], [6.05, 9.32, 9.57], [3.42, 9.21, 4.82], [2.04, 4.63, 3.09], [1.23, 3.2, 0.52], [1.86, 1.03, 6.14], [10.75, 10.8, 7.55], [3.54, 2.63, 10.59], [7.91, 6.49, 1.17], [5.65, 5.33, 2.23], [6.51, 2.68, 0.96], [0.3, 10.12, 1.47], [4.57, 7.78, 8.1], [2.09, 8.08, 2.19], [3.3, 8.9, 10.96], [9.78, 8.18, 0.47], [3.26, 5.68, 1.26], [7.79, 4.1, 7.89], [10.42, 0.19, 4.12], [10.69, 5.16, 1.54], [4.1, 10.55, 2.02], [6.93, 8.9, 0.94], [4.09, 2.77, 2.19], [8.98, 3.42, 11.07], [8.37, 0.71, 5.86], [8.1, 1.46, 3.16], [5.3, 0.38, 10.99], [10.67, 3.51, 3.86], [7.24, 7.72, 3.31], [10.46, 2.65, 6.62], [8.84, 1.49, 8.46], [5.85, 1.87, 8.94], [2.48, 9.47, 7.15], [6.49, 2.08, 6.57], [5.19, 6.9, 10.98], [5.38, 7.83, 5.55], [5.52, 4.29, 9.64], [8.08, 0.62, 0.36], [4.7, 7.95, 2.55], [8.32, 10.09, 9.54], [9.48, 5.82, 9.89], [2.09, 10.77, 3.51], [9.18, 7.92, 8.44], [11.04, 1.04, 10.19]], "Ti": [[6.87, 10.31, 10.88], [3.2, 11.03, 5.48], [3.3, 1.08, 2.72], [6.98, 8.41, 5.06], [6.39, 0.13, 6.17], [3.79, 8.1, 6.44], [10.53, 7.69, 9.81], [8.66, 8.32, 2.05], [7.4, 8.77, 8.51], [3.34, 9.15, 2.97], [9.11, 5.07, 0.7], [5.62, 3.3, 7.74], [8.53, 11.03, 4.02], [0.32, 8.32, 1.56], [3.56, 10.71, 11.05], [9.9, 0.07, 9.12], [9.1, 4.33, 3.96], [3.57, 4.79, 6.17]]}}, "density": {"method": "The volume that VASP's r²SCAN+rVV10 gave after the learned potential's quench.", "known_error": "It was 4% from the measured density (root mean square) in 45 oxide glasses and dense films.", "g_per_cm3": 4.02}, "thermal_conductivity": {"method": "Calculated by the harmonic theory of Allen and Feldman, in r²SCAN+rVV10 without spin, by our plane-wave PAW DFT code. That relaxed the cell's atoms again at its volume, to 0.003 eV/Å, and found its force constants by perturbation theory, at 500 eV and Γ. They were interpolated to 4×4×4 wavevectors, with the long-ranged forces of the Born charges. A mode's diffusivity sums its couplings to the others by the heat flux, and we gave that sum's delta function a Gaussian's standard deviation of 1.1 meV, which is four spacings of the lower half of the modes. The modes have Bose–Einstein statistics, and the structure is frozen at every temperature. Anharmonicity, the long free paths of sound waves, any electrons' heat and a film's interfaces are left out.", "known_error": "It usually reads low, and it failed its check on films. For about 55 bulk oxide glasses at room temperature, it gave a median 0.8 of the measured value, and 0.65 to 1.1 for eight in ten. About a quarter of those were measured as diffusivities, which we multiplied by our own heat capacities. For 19 oxide and nitride films the median was 0.8 too, but that range was 0.5 to 1.6, and it predicted the changes between one laboratory's films no better than assuming none. In–Zn and In–Ga–Zn oxides read 0.45 to 0.75, and no oxide of Hf or Zr could be checked. Other temperatures are nearly unchecked, and the cold values can be much lower still, as Si₃N₄'s was at 100 K.", "cautions": ["Some of these results are doubtful; see the notes after them."], "at_300_k_w_per_m_k": 0.849, "along_x_y_and_z_at_300_k_w_per_m_k": [0.882, 0.856, 0.808], "by_temperature_w_per_m_k": {"100 K": 0.424, "150 K": 0.586, "200 K": 0.702, "250 K": 0.787, "300 K": 0.849, "400 K": 0.928, "500 K": 0.974, "600 K": 1.0}, "notes_on_the_results": {"cautions": ["In this cell, some interpolated modes away from Γ are imaginary, and are left out."]}}, "dielectric_response": {"method": "Perturbation theory in r²SCAN+rVV10 by our DFT code, on a shifted 2×2×2 mesh, with the ions' part from the harmonic modes at Γ. One soft mode can dominate that part in a cell.", "known_error": "These weren't themselves checked against measurements. In 356 oxide cells both constants were a median 2% above those of a method in VASP, whose static constant erred by about 25% against measured oxides. That one was 1.6 to 1.8 times too high for five of nine films with much La or Zr, and only 0.4 to 0.6 of the four highest measured constants, those of Nb₂O₅, SrTa₂O₆, LaLuO₃ and a bismuth borate.", "electronic_dielectric_constant": 4.85, "static_dielectric_constant": 25.9, "mean_born_charges_e": {"Nb": 6.49, "O": -2.58, "Ti": 5.12}}, "run_times": ["r²SCAN+rVV10 relaxation, perturbation theory with a field and Allen–Feldman sums in our DFT code (103 atoms): 581 s on 16 vCPUs (AMD EPYC)."]}